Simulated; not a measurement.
{"formula": "MgCoSn4", "space_group": "P4/mmm", "property": "relaxed structure and formation energy", "method": {"name": "r²SCAN", "program": "dft", "known_error": "On magnetic metals in our tests, it missed measured formation enthalpies by 0.08 eV per atom and volumes by 2% on average. Its competing phases and elements may have used any of our builds. Put on one zero, their energies agreed within 0.13 meV per atom in nine of ten, but about one magnetic run in fifty ended in another state."}, "notes": ["A learned potential took the relaxation's first steps, and DFT finished it. No distortion of lower symmetry was looked for, except any that an order of spins or orbitals brings, so the crystal may be unstable against one.", "The hull is built from a list of measured and predicted phases of these elements, in the same method. Most of those were relaxed by a learned potential and then loosely by DFT, which in a few left the potential's cell as it was.", "In our tests the cohesive energies of 22 transition metals missed by 0.4 eV per atom on average, and a compound carries its elements' errors in proportion.", "The states at the Fermi level are averaged over about 0.1 eV.", "The formation energy is relative to hcp Mg, ferromagnetic fcc Co (lower in r²SCAN than its usual form) and grey Sn.", "Our list of phases has no other structure of this formula, so none was compared.", "r²SCAN puts the magnetic metals Cr, Fe and Co too low in energy beside many of their compounds, so one that has been made can seem unstable, most of all where that element is among its competing phases. In our tests, the formation energies of CoSb, Co₂P, Zr₂Co, HfCo₂, FeGe, FeSi and Cr₃Si lay about 0.1 to 0.2 eV per atom above measured ones, but those of Pt's alloys with Cr or Fe (CrPt₃, FePt, FePt₃ and Fe₃Pt) lay about as far below. r²SCAN puts grey tin, the reference for Sn, about 0.1 eV per atom too far below white tin, the metal (against the real difference in Mehl et al., arXiv:2010.07168). So a metal's formation energy can be about 0.1 eV too high for each Sn atom, as our fit to measured intermetallics also finds, with a wide scatter. That changes its energy above the hull only where elemental Sn is a competing phase."], "caution": "Some of these results are doubtful; see the notes after them.", "structure": {"cell": {"a": 4.398, "c": 7.382}, "sites": [["Mg", "1a", 0, 0, 0], ["Co", "1d", 0.5, 0.5, 0.5], ["Sn", "4i", 0, 0.5, 0.2928]], "relaxed_in": "r²SCAN", "before_relaxation": {"source": "a calculated one from the Open Quantum Materials Database", "space_group": "P4/mmm", "cell": {"a": 4.472, "c": 7.167}, "sites": [["Mg", "1a", 0, 0, 0], ["Co", "1d", 0.5, 0.5, 0.5], ["Sn", "4i", 0, 0.5, 0.288]]}}, "values": {"formation_energy_eV_per_atom": 0.056, "energy_above_hull_meV_per_atom": 121, "cohesive_energy_eV_per_atom": 3.19, "band_gap_eV": 0.0, "states_at_fermi_level_per_eV_per_atom": 0.5, "unenhanced_sommerfeld_coefficient_mJ_per_K2_per_mol_of_atoms": 1.18, "density_g_per_cm3": 6.49, "volume_Å3_per_atom": 23.8, "magnetic_order": "antiferromagnetic", "kind_of_order_is_decided_in_this_method": false, "net_moment_μB_per_formula_unit": 0.0, "dimensions_of_bonding": 3, "is_polar": false, "nearest_neighbours_Å": {"Co–Sn": 2.68, "Mg–Sn": 3.08}, "neighbours": {"Mg": "8 Sn at 3.08 Å [distorted cube]", "Co": "8 Sn at 2.68 Å [cube]", "Sn": "2 Co at 2.68 Å (110° apart), 5 Sn (1 at 3.06 and 4 at 3.11 Å) and 2 Mg at 3.08 Å"}, "lowest_mixture_of_other_formulas": [{"formula": "Sn", "share_of_atoms": 0.583}, {"formula": "Mg2Sn", "space_group": "Fm-3m", "share_of_atoms": 0.25, "formation_energy_eV_per_atom": -0.26, "structure_is_from": "the Materials Project"}, {"formula": "Co", "share_of_atoms": 0.167}], "energy_above_that_mixture_meV_per_atom": 121}, "notes_on_the_results": {"notes": ["The magnetic order is undecided, since the lowest states are too close to rank with confidence. Only some starts reach its moments, and DFT often gives such a metal moments that the real one lacks, so this one's may not be real.", "Its bands and formation energy have no values with spin–orbit coupling, since the further runs for that didn't find the crystal's magnetic state again. Those runs have no gap, with the coupling or without it."]}, "run_times": {"relaxation_and_ground_state": ["The learned potential PET-OMat, first guess at the structure, which DFT may not use (6 atoms): 7 s on 4 vCPUs (AMD EPYC).", "r²SCAN single point, 14 runs: from 10 s (6 atoms, 400 k-points, light settings) to 37 s (12 atoms, 196 k-points, spin-polarised, light settings) on 4 vCPUs (Intel Xeon), summing to 4.1 min.", "r²SCAN single point, 3 runs (12 atoms, spin-polarised): from 15 s (192 k-points, light settings) to 23 s (400 k-points) on 16 vCPUs (Intel Xeon), summing to 57 s.", "r²SCAN relaxation, 2 runs (6 atoms, 294 k-points, 5 steps): 15 to 16 s each on 4 vCPUs (Intel Xeon).", "r²SCAN relaxation, 2 runs (4 steps): 12 s (6 atoms, 640 k-points) and 28 s (12 atoms, 400 k-points, spin-polarised) on 16 vCPUs (Intel Xeon).", "r²SCAN single point with band energies (12 atoms, 400 k-points, bands at 99 k-points, spin-polarised): 36 s on 16 vCPUs (Intel Xeon).", "r²SCAN single point with density of states, 2 runs (12 atoms, 75 k-points, 600-point k-mesh for the density of states, spin-polarised): 14 to 21 s each on 16 vCPUs.", "r²SCAN+SOC single point with density of states (12 atoms, 75 k-points, 600-point k-mesh for the density of states): 49 s on 16 vCPUs (Intel Xeon).", "Together these used 77 vCPU-minutes."]}}